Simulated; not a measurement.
{"formula": "LaCuSnTeSe2", "space_group": "Cmcm", "property": "refractive index and optical absorption", "method": {"name": "r²SCAN+rVV10 by independent particles, moved to HSE06's gap, without excitons, local fields, phonons or spin–orbit coupling", "program": "dft", "known_error": "In our tests on 54 crystals with direct gaps over 1.2 eV, it missed the refractive index measured below the gap by 3% on average, while Abbe numbers were about a quarter too high, and absorption near the edge was often only half the measured."}, "notes": ["If p, d or f levels of Te form a band edge, spin–orbit coupling mixes them, which can brighten a weak or forbidden transition, though not one that parity forbids, and can shrink the spread between polarisations. r²SCAN+rVV10 misplaces the f levels of La, so the transitions from or to them are unreliable.", "The onsets share the error of HSE06's gap. In our tests on 80 compounds of Cu or Ag, HSE06 missed the measured gap by 0.35 eV on average, and was usually too narrow.", "Coordinates of k are in the reciprocal axes of the conventional cell.", "The remaining notes are on the crystal's structure and ground state.", "r²SCAN+rVV10 puts Cu's and Ag's filled d levels too high, so such a compound's gap is typically 0.6 to 1.1 eV too narrow, and can close."], "caution": "Some of these results are doubtful; see the notes after them.", "structure": {"cell": {"a": 4.181, "b": 13.525, "c": 11.672}, "sites": [["La", "4a", 0, 0, 0], ["Cu", "4c", 0, 0.4705, 0.25], ["Sn", "4c", 0, 0.7825, 0.25], ["Te", "4c", 0, 0.0936, 0.25], ["Se", "8f", 0, 0.3594, 0.0836]], "relaxed_in": "r²SCAN+rVV10", "starting_structure": "a calculated one from the Open Quantum Materials Database"}, "values": {"refractive_index_at_long_wavelengths": 3.29, "electronic_permittivity": 10.8, "refractive_index_at_589_nm": 4.32, "refractive_index_at_589_nm_by_polarisation": {"along a": 4.52, "along b": 4.7, "along c": 3.68}, "birefringence_at_long_wavelengths": 0.427, "birefringence_at_589_nm": 1.024, "abbe_number": null, "onset_of_direct_absorption_at_1_per_μm_eV": 1.94, "onset_above_band_gap_eV": 0.5, "onset_of_direct_absorption_at_10_per_μm_eV": 2.21, "direct_absorption_at_589_nm_per_μm": 4.9, "efficiency_of_an_ideal_solar_cell_0.5_μm_thick_by_direct_absorption_percent": 19.0}, "ground_state": {"method": "r²SCAN+rVV10", "program": "dft", "energy_above_hull_meV_per_atom": 131, "magnetic_order": "none"}, "notes_on_the_results": {"notes": ["Every transition is moved up by 0.33 eV, which makes the least direct gap 1.66 eV, as in HSE06. The band gap in HSE06 is 1.43 eV, and without phonons nothing is absorbed between the two.", "The transition across r²SCAN+rVV10's least direct gap, at a point near k = (0, 0.83, 0), is weak: its Kane energy 2|p|²/m is 0.22 eV, as a mean over polarisations (0.65 along a, 0.00 along b and 0.00 along c). The first transition at that point whose mean Kane energy is 1 eV or more lies 1.00 eV higher.", "Some polarisation reaches 1 per μm at 1.69 eV, and at 2.07 eV all of them do, a spread of 0.38 eV. By axis, it is first reached at 1.69 eV along a, 1.94 eV along b and 2.07 eV along c. In between, the strongest absorption falls back to 0.92 per μm, at 1.88 eV.", "Up to 9 eV, the mean ε₂, smoothed by 0.1 eV, has a peak of 17 at 3.2 eV.", "Light of 589 nm lies above the direct gap, so the index there is the real part of a complex one, which we haven't tested and which can change fast with the wavelength. The mean index rises by 0.4924 from 656 to 486 nm, for an Abbe number of 6.8, which doesn't count, since the crystal absorbs at or near those wavelengths.", "Sunlight (AM1.5G) offers 31.5 mA/cm² above the band gap of 1.43 eV, of which a film 500 nm thick on a mirror, with no reflection at its front, absorbs 18.4 by direct transitions. With only the radiative loss of a perfect absorber with that gap, a film's efficiency would be 19.0%.", "Spin–orbit coupling, which is left out, narrows the least direct gap by 0.09 eV, and may move the onsets by as much."]}, "run_times": {"this_property": ["HSE06 single point with band energies, 2 runs (12 atoms, 81 k-points): 32 s (bands at 7 k-points) and 37 s (bands at 1 k-point) on 16 vCPUs (AMD EPYC).", "r²SCAN+rVV10 single point with independent-particle optics (12 atoms, 81 k-points, 176 bands, k·p interpolation between the k-points): 1.7 min on 4 vCPUs (AMD EPYC).", "r²SCAN+rVV10 single point with independent-particle optics (12 atoms, 81 k-points, 1 k-point for the optics, 43 empty bands): 46 s on 4 vCPUs (AMD EPYC).", "Together these used 28 vCPU-minutes."]}}